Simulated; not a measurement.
{"formula": "Sc2ZrOs3Si3", "space_group": "Amm2", "property": "magnetic ground state among collinear orders", "method": {"name": "r²SCAN", "program": "dft", "known_error": "On metals with no moment on V to Ni or in an f shell in our tests, it told rightly whether a magnet has a net moment or is an antiferromagnet in 4 of 7, gave moments to 7 of 18 that have no magnetic order, and made weak magnets' moments several times too large. Its competing phases and elements may have used any of our builds. Put on one zero, their energies agreed within 0.13 meV per atom in nine of ten, but about one magnetic run in fifty ended in another state."}, "notes": ["The moments are spins alone, and a site's is that within a sphere whose radius is about 0.4 of its atom's shortest bond.", "A label such as Os1 counts that element's sites, in the structure's order.", "The values with spin–orbit coupling rest on a further run, with no atom moved and the spins started along c. All the others leave it out.", "The polarisation is averaged over about 0.1 eV."], "caution": "Some of these results are doubtful; see the notes after them.", "structure": {"cell": {"a": 3.469, "b": 11.791, "c": 6.835}, "sites": [["Sc", "4d", 0, 0.2025, 0], ["Zr", "2a", 0, 0, 0.3871], ["Os", "2b", 0.5, 0, 0.0462], ["Os", "4e", 0.5, 0.1246, 0.6696], ["Si", "2a", 0, 0, 0.7967], ["Si", "4e", 0.5, 0.1694, 0.2954]], "relaxed_in": "r²SCAN", "starting_structure": "a calculated one from the Open Quantum Materials Database"}, "values": {"magnetic_order": "ferrimagnetic", "kind_of_order_is_decided_in_this_method": false, "net_moment_μB_per_formula_unit": 0.03, "magnetisation_T": 0.003, "site_moments_μB": {"Os1": -0.12, "Os2": 0.08}, "spin_polarisation_at_fermi_level_percent": 12, "with_spin_orbit": {"net_spin_moment_μB_per_formula_unit": 0.12}, "without_it_on_the_same_k_points": {"net_spin_moment_μB_per_formula_unit": 0.15}, "list_of_orders": [{"order": "weak moments", "energy_meV_per_magnetic_atom": 0}, {"order": "no moments", "energy_meV_per_magnetic_atom": 1.0}]}, "ground_state": {"method": "r²SCAN", "program": "dft", "energy_above_hull_meV_per_atom": 6}, "notes_on_the_results": {"notes": ["By their coarse meshes of k-points, the list's energies can be several meV off.", "The magnetic order is undecided, since the lowest states are too close to rank with confidence. The values are for one of them. Spins are parallel out to 2.94 Å, and opposed in all of the Os1–Os2 pairs at 2.96 Å and in none of the Os1–Os1 pairs at 3.47 Å. DFT often gives a metal weak moments that the real one lacks, so this one's may not be real.", "No state is clearly lower than this one, of those found from seven collinear starts. The list's distances and energies, per Os, are from rougher runs with fewer k-points, on the structure relaxed from parallel spins. With the full k-points, and relaxed only where that promised a gain, the best other state whose large spins aren't parallel, which has no moments, lies 0.8 meV per Os higher. One rougher run, whose opposed spins are slight within the atomic spheres, ended 0.6 meV per Os below parallel spins, and isn't counted among the other states."]}}